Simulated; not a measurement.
{"property": "binding of a point defect to a dislocation", "host": "AlSb", "host_structure": "zinc-blende", "dislocation": "30° Shockley partial", "burgers_vector": "1/6⟨112⟩, 2.52 Å long", "line": "⟨110⟩", "glide_plane": "{111}", "core": "Sb core", "form": "glide set, with its core atoms paired along the line", "defect": "Al in place of Sb", "series": ["Substitutes for Sb, and its vacancy, at the 30° Shockley partial (Sb core) in AlSb, by defect", "Al in place of Sb at the dislocations of AlSb, by dislocation"], "definition": "The defect's energy in the perfect crystal less that at its best place found at the core, each over the same cell without it, so that a positive value means attraction. The defect is defined by the atoms added and removed, and may take any shape. The main value has the Fermi level at the middle of each method's own gap, and on each side the charge that HSE06 makes stable there, among those found. The cores' own bands keep their filling.", "cell": "A periodic cell of 576 atoms, 17.5 Å long along the line, has two straight dislocations of opposite sign, joined by a ribbon of intrinsic stacking fault. Each lies 21 Å from the nearest other, and the cell was strained to cancel its mean stress, except along the line. The two cores are chemically unlike, and can carry opposite charges, which shifts each one's electrostatic potential. One dislocation takes the defect.", "method": "Plane-wave PAW DFT in our DFT code, at 0 K, with no vibrations or spin–orbit coupling. Every run has a cutoff of 330 eV (the middle of its fade, and below the program's default for many elements), with our DFT code's larger frozen core for Sb, and Gaussian smearing of 0.01 eV. r²SCAN relaxed the structures, at its own lattice. The values in HSE06 and a dielectric-dependent r²SCAN hybrid (9.7% exact exchange, which is 1/ε∞ in r²SCAN) are single points on those. Each supercell's energy follows our DFT code's search for lower electronic states, magnetic ones included. The reference is a perfect supercell of 576 atoms with the same length along the line. Forces are under 0.02 eV/Å, at the k-point (¼, ¼, ¼). Charged cells have Kumagai and Oba's correction, with r²SCAN's static permittivity (a mean of 11.6), and the two cells are aligned by the potential at the atoms farthest from the cores. A charge counts only where our own test finds its carriers bound to the defect, and not spread through the cell or along a core. A carrier that only a hybrid's own relaxation would trap is missed.", "search": "At the core the learned potential PET-MAD made 62 relaxations, from unlike sites and from random leaps. At each charge of the main search another learned potential relaxed 42 starts. DFT relaxed 23 structures: the lowest of those and some sites picked for their strain or bonding, and at other charges its own lowest and some with a bond opened. The perfect crystal was searched likewise, with 14 in DFT.", "known_errors": "This kind of calculation missed its small check against measurements. In Si, r²SCAN binds neutral O 44% and neutral B 90% more strongly than measured, and neutral Au 53% more weakly, though measurements average over sites. A weaker check of sites, mostly against images of nitride alloys, passed with 9 of 10: in eight cases in GaN, AlN and diamond (four from one experiment) r²SCAN puts the solute on the observed side of the core, as its size alone would, and in GaN it picks the dislocation that gathers more Al, but not the one that gathers more Mg. Binding energies in other hosts, and the charge levels, are unchecked. In 15 repeats, a cell with 1.8 times the atoms changed r²SCAN's binding by 0.025 eV (3%) on average, and by up to 0.08 eV (20%) for a charged dopant in GaAs. In 5, a longer line changed it by 0.016 eV (1%) on average. In 29 random cases, two searches from different seeds, one twice as wide and neither with exchanges of atoms, gave main values within 0.05 eV in 25. For a vacancy and an interstitial in SiC they differed by 0.6 and 0.7 eV (19 and 66%). In 6 cases the energy at some charge differed by over 0.1 eV, so the other charges and the levels are less sure. On 67 bindings in 14 semiconductors, r²SCAN in VASP differed by 0.024 eV (2%) on average, and at most by 0.18 eV (43%), for Cu in InP. That leaves out five in which VASP ended in another spin state, and those in which it gave no value. In 58 tests of r²SCAN, PBEsol and RPBE on small cells, these settings gave forces within 0.5% of those at 600 eV with the default cores.", "doubts": ["A charged defect's binding here includes the electrostatic potential of a charged line, which depends on the distance to the other core, and in a real crystal on its screening."], "charge": {"at_the_core": -2, "in_the_perfect_crystal": -2}, "binding_energy_eV": {"r²SCAN": 1.22, "HSE06": 1.23, "dielectric-dependent r²SCAN hybrid": 1.28}, "by_charge": {"+2": {"r²SCAN at the core": "leaves holes in a band", "r²SCAN in the perfect crystal": "leaves holes in a band"}, "+1": {"r²SCAN at the core": "not calculated", "r²SCAN in the perfect crystal": "4 Al at 2.67–2.69 Å, 3.0 μB"}, "0": {"r²SCAN at the core": "3 Al + 1 Sb at 2.56–2.81 Å, 0.0 μB", "r²SCAN in the perfect crystal": "4 Al at 2.62–2.64 Å, 2.0 μB", "binding_eV": {"r²SCAN": 1.06, "HSE06": 1.09}}, "−1": {"r²SCAN at the core": "3 Al + 1 Sb at 2.53–2.79 Å, 1.0 μB", "r²SCAN in the perfect crystal": "4 Al at 2.53–2.62 Å, 1.0 μB", "binding_eV": {"r²SCAN": 1.17, "HSE06": 1.19}}, "−2": {"r²SCAN at the core": "3 Al + 1 Sb at 2.48–2.84 Å, 0.0 μB", "r²SCAN in the perfect crystal": "4 Al at 2.51 Å, 0.0 μB", "binding_eV": {"r²SCAN": 1.22, "HSE06": 1.23}}, "−3": {"r²SCAN at the core": "3 Al + 1 Sb at 2.49–2.85 Å, 1.0 μB, but not stable while the clean core is neutral, so the core itself may hold these carriers", "r²SCAN in the perfect crystal": "not calculated"}}, "charge_levels": {"about": "Transitions between the charges that count, in eV above the perfect crystal's valence edge, so with no shallow, hydrogen-like ones. HSE06 has only the charges that r²SCAN makes stable, or nearly so, in or near its gap, at the core or in the crystal. The core's are given only within the window in which the clean core stays neutral, as judged by the clean array's bands and by opening a bond to trap two carriers.", "r²SCAN": {"crystal's_gap": 1.52, "in_the_perfect_crystal": {"+1/0": 0.04, "0/−1": 0.32, "−1/−2": 0.66}, "window": [0.14, 0.78], "at_the_core": {"0/−1": 0.21, "−1/−2": 0.62}, "binding_eV_with_the_Fermi_level_at_the_window's_ends": [1.06, 1.22]}, "HSE06": {"crystal's_gap": 1.79, "in_the_perfect_crystal": {"+1/0": 0.16, "0/−1": 0.45, "−1/−2": 0.78}, "window": [0.14, 1.01], "at_the_core": {"0/−1": 0.35, "−1/−2": 0.75}, "binding_eV_with_the_Fermi_level_at_the_window's_ends": [1.07, 1.23]}}, "by_place": {"about": "r²SCAN's binding at each unlike place that it relaxed, with the charge 0 there and in the perfect crystal.", "columns": ["x from the core's middle (Å)", "y", "the clean site's volume (% over the crystal's)", "nearest atoms", "binding (eV)"], "rows": [[-0.2, -1.2, 8.3, "3 Al + 1 Sb at 2.56–2.81 Å, with 0 μB, for 2 in the crystal", 1.06], [-0.1, -1.2, 7.6, "3 Al + 1 Sb at 2.56–2.77 Å, with 0 μB, for 2 in the crystal", 1.04], [-2.0, 2.7, 5.8, "4 Al at 2.57–2.78 Å, with 0 μB, for 2 in the crystal", 0.6], [1.3, -4.4, -4.5, "4 Al at 2.52–2.67 Å, with 0 μB, for 2 in the crystal", 0.25], [10.5, 9.9, 0.0, "4 Al at 2.53–2.70 Å, with 0 μB, for 2 in the crystal", "between the dislocations"]]}, "structures_in_r²SCAN": {"about": "Of the main states. Atoms are given in Å from the guest, with z along the line, and at the core y normal to {111}. The crystal's nearest neighbours are 2.68 Å apart. A Löwdin charge depends on its basis, and suits only a comparison of the two places.", "clean_core": {"period_ang": 8.74, "in_8.74_ang_of_line": {"rings_of_3_4_5_or_7_atoms": {"5": 3}, "atoms_without_their_four_usual_neighbours": {"Sb bonded to 3 Al and 1 Sb": 2}}, "shortest_and_longest_bonds_ang": {"Al–Sb": [2.63, 2.77], "Sb–Sb": [2.93, 2.93]}, "least_and_greatest_bond_angle_deg": [92, 124]}, "at_the_core": {"ang_from_the_core's_middle": 1.1, "side": "the extra half-plane's (compressed)", "clean_site's_Voronoi_volume_percent_over_the_crystal's": 7.6, "clean_site's_neighbours": {"Al": 3, "Sb": 1}, "electron's_potential_energy_at_the_clean_site_over_the_far_atoms'_eV": -0.57, "nearest_atoms": "3 Al + 1 Sb at 2.48–2.84 Å", "ang_off_its_site": 0.04, "host_atoms_that_moved_over_0.3_bonds": 0, "Lowdin_charge_e": -0.21, "moment_added_to_the_cell_muB": 0.0, "charge_correction_eV": 0.22, "atoms": ["Al 0.00 0.00 0.00", "Al -2.24 1.05 -0.21", "Al 0.01 -2.46 -0.59", "Al 2.11 1.02 -1.01", "Sb 0.00 -0.02 2.84", "Sb 3.69 0.16 1.05", "Sb 1.30 -3.59 1.44", "Al 2.37 1.03 3.20", "Sb -3.69 0.20 1.88", "Sb -1.93 3.74 0.19", "Sb -3.43 0.17 -2.51", "Sb -2.47 -3.46 -0.47", "Al 0.03 -2.57 3.56", "Sb 2.04 3.69 -1.59", "Sb 1.20 -3.38 -2.87", "Al 0.66 4.54 0.51", "Al -2.18 1.06 3.95", "Al 3.72 -2.51 1.25", "Sb 3.50 0.19 -3.20", "Al -3.71 -2.48 1.71"]}, "in_the_perfect_crystal": {"nearest_atoms": "4 Al at 2.51 Å", "ang_off_its_site": 0.0, "host_atoms_that_moved_over_0.3_bonds": 0, "Lowdin_charge_e": -0.38, "moment_added_to_the_cell_muB": 0.0, "charge_correction_eV": 0.22, "atoms": ["Al 0.00 0.00 0.00", "Al -1.18 0.84 -2.05", "Al -1.18 0.84 2.05", "Al 2.37 0.84 0.00", "Al 0.00 -2.51 0.00", "Sb -0.02 0.01 4.35", "Sb -0.02 0.01 -4.35", "Sb 2.54 3.54 0.00", "Sb 3.78 0.01 -2.16", "Sb -1.27 3.54 2.20", "Sb -2.49 -3.57 0.00", "Sb -1.27 3.54 -2.20", "Sb 3.79 0.01 2.16", "Sb 1.25 -3.57 2.16", "Sb 1.25 -3.58 -2.16", "Sb -3.76 0.02 -2.20", "Sb -3.76 0.02 2.20"]}}, "run_times": ["r²SCAN relaxation of the host alone in the dipole's cell, with a search for lower electronic states, in our DFT code (576 atoms): 37 s on one H100.", "a search of a defect's sites and shapes, with the learned potential PET-MAD, 2 runs (576 atoms): 221 to 289 s each on 16 vCPUs (AMD EPYC).", "r²SCAN relaxation of the defect in the dipole's cell, with a search for lower electronic states, in our DFT code, 23 runs (576 atoms): 34 to 232 s each on one H100.", "relaxations with a learned potential, and not DFT, 10 runs (576 atoms): 3 to 11 s each on one shared H100.", "HSE06 single point of the defect in the dipole's cell, with a search for lower electronic states, in our DFT code, 4 runs (576 atoms): 65 to 249 s each on one H100.", "HSE06 single point of the host alone in the dipole's cell, with a search for lower electronic states, in our DFT code (576 atoms): 66 s on one H100.", "r²SCAN relaxation of carriers that the clean core traps, in the dipole's cell, with a search for lower electronic states, in our DFT code, 2 runs (576 atoms): 40 to 42 s each on one H100.", "HSE06 single point of carriers that the clean core traps, in the dipole's cell, with a search for lower electronic states, in our DFT code (576 atoms): 70 s on one H100.", "dielectric-dependent r²SCAN hybrid single point of the defect in the dipole's cell, with a search for lower electronic states, in our DFT code (576 atoms): 91 s on one H100.", "dielectric-dependent r²SCAN hybrid single point of the host alone in the dipole's cell, with a search for lower electronic states, in our DFT code (576 atoms): 89 s on one H100.", "r²SCAN relaxation of the host alone in the perfect supercell, with a search for lower electronic states, in our DFT code (576 atoms): 31 s on one H100.", "r²SCAN relaxation of the defect in the perfect supercell, with a search for lower electronic states, in our DFT code, 14 runs (576 atoms): 35 to 421 s each on one H100.", "HSE06 single point of the defect in the perfect supercell, with a search for lower electronic states, in our DFT code, 4 runs (576 atoms): 64 to 164 s each on one H100.", "HSE06 single point of the host alone in the perfect supercell, with a search for lower electronic states, in our DFT code (576 atoms): 67 s on one H100.", "dielectric-dependent r²SCAN hybrid single point of the defect in the perfect supercell, with a search for lower electronic states, in our DFT code (576 atoms): 91 s on one H100.", "dielectric-dependent r²SCAN hybrid single point of the host alone in the perfect supercell, with a search for lower electronic states, in our DFT code (576 atoms): 93 s on one H100."]}